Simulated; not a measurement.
{"formula": "Rb2LiVSe4", "space_group": "Fddd", "property": "spin–orbit splittings at the band edges", "method": {"name": "r²SCAN with spin–orbit coupling", "program": "dft", "known_error": "In our tests on 11 semiconductors with no atom heavier than tellurium, r²SCAN's split-off energies were typically 5% under the measured ones (in Carrier and Wei, arXiv:cond-mat/0403409), while its gaps are usually too narrow, and its spin splittings have had only one test against measurement (Sakano et al., arXiv:1205.3005)."}, "notes": ["The bands, and so the gap, were made self-consistent with spin–orbit coupling, with no atom moved.", "The crystal has an inversion, which with time reversal keeps every level twofold, so no band's spins are split.", "The remaining notes are on the crystal's structure and ground state.", "The gap in r²SCAN+rVV10 is typically 20 to 30% too narrow, by our tests."], "structure": {"origin_choice": 2, "cell": {"a": 6.037, "b": 13.368, "c": 23.784}, "sites": [["Rb", "16g", 0.125, 0.125, 0.4453], ["Li", "8a", 0.125, 0.125, 0.125], ["V", "8b", 0.125, 0.125, 0.625], ["Se", "32h", 0.0945, 0.277, 0.9302]], "relaxed_in": "r²SCAN+rVV10", "starting_structure": "a calculated one, made by putting other elements into a structure from the Materials Project or the Crystallography Open Database and relaxing it with the learned potential PET-OMat"}, "values": {"r²SCAN_gap_without_the_coupling_eV": 1.38, "r²SCAN_gap_with_the_coupling_eV": 1.37, "valence_top_at": "Γ", "conduction_bottom_at": "Γ", "valence_spin_splitting_meV": 0, "valence_spin_splitting_coefficient_α_eV_Å": 0, "conduction_spin_splitting_meV": 0, "conduction_spin_splitting_coefficient_α_eV_Å": 0}, "ground_state": {"method": "r²SCAN+rVV10", "program": "dft", "energy_above_hull_meV_per_atom": 0, "magnetic_order": "none"}, "notes_on_the_results": {"notes": ["Without the coupling, neither edge is a threefold level that lies clear of the other bands, so no split-off energy is given."]}, "run_times": {"this_property": ["r²SCAN single point, 2 runs (16 atoms): 19 s (20 k-points) and 46 s (96 k-points) on 4 vCPUs (Intel Xeon).", "r²SCAN single point with band energies (16 atoms, 20 k-points, bands at 45 k-points): 21 s on 16 vCPUs (Intel Xeon).", "r²SCAN single point with band energies (16 atoms, 20 k-points, bands at 4 k-points): 24 s on 4 vCPUs (Intel Xeon).", "r²SCAN+SOC single point with band energies (16 atoms, 20 k-points, with a search for the band edges over many further k-points): 43 s on 16 vCPUs (Intel Xeon).", "Together these used 23 vCPU-minutes."]}}